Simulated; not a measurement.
{"formula": "Y3AsS2", "space_group": "P-3m1", "property": "relaxed structure and formation energy", "method": {"name": "r²SCAN", "program": "dft", "known_error": "On compounds other than oxides and halides in our tests, it missed measured formation enthalpies by 0.06 eV per atom and volumes by 1.6% on average. Its competing phases and elements may have used any of our builds. Put on one zero, their energies agreed within 0.13 meV per atom in nine of ten, but about one magnetic run in fifty ended in another state."}, "notes": ["A learned potential took the relaxation's first steps, and DFT finished it. No distortion of lower symmetry was looked for, except any that an order of spins or orbitals brings, so the crystal may be unstable against one.", "The hull is built from a list of measured and predicted phases of these elements, in the same method. Most of those were relaxed by a learned potential and then loosely by DFT, which in a few left the potential's cell as it was.", "In our tests the cohesive energies of 22 transition metals missed by 0.4 eV per atom on average, and a compound carries its elements' errors in proportion.", "The states at the Fermi level are averaged over about 0.1 eV.", "A label such as Y1 counts that element's sites, in the structure's order.", "The formation energy is relative to hcp Y (ferromagnetic in r²SCAN, unlike the real metal; the moments lower that metal by about 40 meV per Y atom), black As (not its usual form) and orthorhombic S₈."], "values": {"formation_energy_eV_per_atom": -2.131, "energy_above_hull_meV_per_atom": 9, "cohesive_energy_eV_per_atom": 5.65, "band_gap_eV": 0.0, "states_at_fermi_level_per_eV_per_atom": 0.35, "unenhanced_sommerfeld_coefficient_mJ_per_K2_per_mol_of_atoms": 0.83, "density_g_per_cm3": 5.04, "volume_Å3_per_atom": 22.3, "magnetic_order": "none", "dimensions_of_bonding": 3, "is_polar": false, "nearest_neighbours_Å": {"Y–S": 2.79, "Y–As": 2.84}, "neighbours": {"Y1": "6 S at 2.79 Å [YS₆ octahedron]", "Y2": "3 S at 2.82 Å and 3 As at 2.84 Å [YS₃As₃ octahedron]", "As": "6 Y at 2.84 Å", "S": "6 Y (3 at 2.79 and 3 at 2.82 Å)"}, "shortest_distances_of_other_pairs_Å": {"Y–Y": 3.94}, "lowest_mixture_of_other_formulas": [{"formula": "Y4AsS3", "space_group": "I4/mmm", "share_of_atoms": 0.8, "formation_energy_eV_per_atom": -2.172, "structure_is_by_analogy": true}, {"formula": "Y3As2S", "space_group": "Immm", "share_of_atoms": 0.2, "formation_energy_eV_per_atom": -2.009, "structure_is_from": "Alexandria"}], "energy_above_that_mixture_meV_per_atom": 8}, "structure": {"cell": {"a": 3.989, "c": 9.707}, "sites": [["Y", "1a", 0, 0, 0], ["Y", "2d", "1/3", "2/3", 0.3294], ["As", "1b", 0, 0, 0.5], ["S", "2d", "1/3", "2/3", 0.8384]], "relaxed_in": "r²SCAN", "before_relaxation": {"source": "a calculated one from the Open Quantum Materials Database", "space_group": "P-3m1", "cell": {"a": 3.998, "c": 9.714}, "sites": [["Y", "1a", 0, 0, 0], ["Y", "2d", "1/3", "2/3", 0.3287], ["As", "1b", 0, 0, 0.5], ["S", "2d", "1/3", "2/3", 0.8383]]}}, "notes_on_the_results": {"notes": ["Through its 6 S, Y1 shares edges with 12 Y, and corners with 6 Y (Y–S–Y 179°). Through its 3 As and 3 S, Y2 shares edges with 12 Y, and corners with 6 Y (Y–S/As–Y 179 to 180°).", "The crystal lies 9 meV per atom above another structure of this formula, one from Alexandria in space group Immm. That structure has a formation energy of −2.140 eV per atom and 22.3 Å³ per atom, and is listed with 6 atoms in its primitive cell. On its own mesh of k-points, that structure's gap is zero in r²SCAN.", "No lower state came from starting with parallel or opposed spins."]}, "run_times": {"relaxation_and_ground_state": ["The learned potential PET-MAD, first guess at the structure, which DFT may not use (6 atoms): 10 s on 4 vCPUs (Intel Xeon).", "r²SCAN single point, 9 runs: from 3 s (6 atoms, 243 k-points, light settings) to 10 s (12 atoms, 150 k-points, spin-polarised, light settings) on 4 vCPUs (AMD EPYC), summing to 50 s.", "r²SCAN single point, 2 runs (12 atoms, 200 k-points, spin-polarised, light settings): 12 s each on 16 vCPUs (AMD EPYC).", "r²SCAN relaxation (6 atoms, 400 k-points, 5 steps): 8 s on 4 vCPUs (AMD EPYC).", "r²SCAN single point with band energies (6 atoms, 400 k-points, bands at 235 k-points): 13 s on 4 vCPUs (AMD EPYC).", "Together these used 12 vCPU-minutes."]}}